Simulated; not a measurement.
{"formula": "Zr(PO4)F", "space_group": "C2/c", "property": "lattice thermal conductivity", "of": {"temperature_K": 600}, "method": {"name": "the phonons' Boltzmann equation with three-phonon, four-phonon and isotope scattering, and wave-like tunnelling between branches, on forces from r²SCAN", "program": "The DFT code, phono3py 4.13 and FourPhonon 1.3, with our own scripts for the force constants", "known_error": "In our test of r²SCAN near 300 K on 7 crystals with such strongly damped phonons, it was typically a factor of 1.4 from the measured value, and mostly too low."}, "notes": ["The crystal is taken as perfectly ordered, and any mixing of its elements on one kind of site, as in a solid solution, would usually lower the conductivity, and greatly if their masses differ widely.", "The conductivity is a mean over directions, for the perfect lattice as it is at 0 K, whether or not that survives to this temperature.", "The force constants were fitted to the forces in 100 randomly displaced supercells, with Born charges found by perturbation theory with r²SCAN.", "The strongest bonds set the cubic forces' share, which says little of a loosely held atom.", "The carriers' medians are weighted by the heat that each mode carries, and that of the free path needn't be the product of the other two. These medians follow whichever modes still carry the heat, so more scattering can raise them.", "The carriers' speed along a direction is only its part that way, and the figures that name no direction are of the mean.", "Branches are counted from the lowest at each wavevector.", "The phonons' mesh has 686 wavevectors, and a listed mode's share of the heat is that of all its equivalent wavevectors together. The modes nearest Γ also stand for the longer waves that the mesh misses, so their shares, and those of the lowest frequencies, depend on the mesh. The four-phonon rates are sampled at random, so the lifetime and share of a mode that is scattered mostly that way can be far off.", "Tunnelling between branches is in the conductivity, and is left out of the shares of the heat and of the medians.", "An element's sites are numbered in the order in which the structure lists them.", "Wavevectors q are in the reciprocal axes of the conventional cell.", "The remaining notes are on the crystal's structure and ground state.", "The gap in r²SCAN is typically 20 to 30% too narrow, by our tests."], "caution": "Some of these results are doubtful; see the notes after them.", "values": {"conductivity_W_per_m_K": 2.4, "conductivity_by_axis_W_per_m_K": {"a": 3.3, "b": 1.1, "c": 3.1}, "principal_conductivities_W_per_m_K": [1.1, 2.6, 3.4], "isotopically_pure_conductivity_W_per_m_K": 2.4, "conductivity_in_100_nm_grains_W_per_m_K": 2.1, "conductivity_by_axis_within_one_100_nm_grain_W_per_m_K": {"a": 2.9, "b": 0.99, "c": 2.7}, "frequency_below_which_heat_is_carried_in_100_nm_grains_cm-1": {"50%": 69, "90%": 340}, "percent_of_heat_by_the_lowest_three_branches_in_100_nm_grains": 65, "lattice_thermal_diffusivity_mm2_per_s": 0.9, "isochoric_heat_capacity_MJ_per_m3_K": 2.62, "heat_carriers": {"median_free_path_nm": 6.7, "median_speed_km_per_s": 3.3, "median_lifetime_ps": 2.0, "percent_of_heat_capacity_that_carries_half_the_heat": 1.1}, "heat_carriers_along_the_best_direction": {"median_speed_km_per_s": 3.1, "median_lifetime_ps": 2.3, "percent_of_heat_capacity_that_carries_half_the_heat": 0.52}, "heat_carriers_along_the_worst_direction": {"median_speed_km_per_s": 1.6, "median_lifetime_ps": 2.1, "percent_of_heat_capacity_that_carries_half_the_heat": 0.47}, "frequency_below_which_heat_is_carried_cm-1": {"50%": 65, "90%": 321}, "percent_of_heat_by_frequency_cm-1": {"0 to 50": 33, "50 to 100": 39, "100 to 150": 8, "150 to 200": 5, "200 to 250": 3, "250 to 300": 3, "300 to 350": 2, "350 to 400": 2, "400 to 450": 0, "450 to 500": 1, "over 500": 4}, "percent_of_heat_by_branch": {"1": 17, "2": 33, "3": 20, "4": 5, "5": 2, "6": 1, "7 to 42": 22}, "modes_that_carry_the_most_heat": [{"branch": 2, "at": "q = (0, 0, 1/7)", "equivalent_wavevectors": 2, "frequency_cm-1": 36, "speed_km_per_s": 6.7, "lifetime_ps": 12, "percent_of_heat": 3.4}, {"branch": 2, "at": "q = (1/7, 0, 0)", "equivalent_wavevectors": 2, "frequency_cm-1": 37, "speed_km_per_s": 5.8, "lifetime_ps": 9.8, "percent_of_heat": 2.0}, {"branch": 2, "at": "q = (0, 1/7, 1/7)", "equivalent_wavevectors": 4, "frequency_cm-1": 43, "speed_km_per_s": 5.1, "lifetime_ps": 6.4, "percent_of_heat": 1.8}, {"branch": 3, "at": "q = (0, 1/7, 1/7)", "equivalent_wavevectors": 4, "frequency_cm-1": 45, "speed_km_per_s": 5.5, "lifetime_ps": 5.1, "percent_of_heat": 1.6}, {"branch": 2, "at": "q = (1/7, 1/7, 0)", "equivalent_wavevectors": 4, "frequency_cm-1": 39, "speed_km_per_s": 4.7, "lifetime_ps": 6.7, "percent_of_heat": 1.6}, {"branch": 3, "at": "q = (0, 0, 1/7)", "equivalent_wavevectors": 2, "frequency_cm-1": 44, "speed_km_per_s": 5.9, "lifetime_ps": 7.2, "percent_of_heat": 1.6}, {"branch": 2, "at": "q = (1/7, 0, −1/7)", "equivalent_wavevectors": 2, "frequency_cm-1": 25, "speed_km_per_s": 3.4, "lifetime_ps": 21, "percent_of_heat": 1.5}, {"branch": 3, "at": "q = (1/7, 1/7, 0)", "equivalent_wavevectors": 4, "frequency_cm-1": 54, "speed_km_per_s": 6.0, "lifetime_ps": 4.0, "percent_of_heat": 1.5}], "heat_capacity_weighted_anharmonic_linewidth_percent_of_frequency": 5.2, "that_linewidth_without_four_phonon_scattering_percent": 3.4, "cubic_forces_at_classical_thermal_displacements_percent_of_harmonic": 19, "four_phonon_percent_of_heat_carrying_phonons_scattering": 31, "tunnelling_percent_of_conductivity": 22}, "structure": {"cell": {"a": 7.717, "b": 7.373, "c": 7.715, "beta": 117.81}, "sites": [["Zr", "4c", 0.25, 0.25, 0], ["P", "4e", 0, 0.1303, 0.25], ["O", "8f", 0.0978, 0.2494, 0.1585], ["O", "8f", 0.1553, 0.0084, 0.408], ["F", "4e", 0, 0.6632, 0.25]], "relaxed_in": "r²SCAN", "starting_structure": "a guess, made by putting other elements into another crystal's structure, and relaxing or resizing it with learned potentials"}, "ground_state": {"method": "r²SCAN", "program": "dft", "energy_above_hull_meV_per_atom": 7, "magnetic_order": "none"}, "notes_on_the_results": {"notes": ["The direction of the lowest principal value lies along b.", "The conductivity would be 44% higher without four-phonon scattering, and 1% lower in the relaxation-time approximation.", "Our own correction for the longest sound waves, which phono3py's mesh samples poorly, gives 9% of the conductivity.", "The grains' walls are taken to scatter every phonon. The conductivity in grains includes 0.52 W/(m K) of tunnelling, which was calculated again with the walls' scattering added to the modes' widths. The values by axis within one grain include tunnelling.", "Tunnelling isn't calculated again for the mean values without four-phonon scattering and with one isotope of each element, but is held at 0.52 W/(m K).", "By the fitted force constants, the lowest optical mode at Γ is 89 cm⁻¹, with 66% of its kinetic energy on Zr and 24% on O (16% on O1); and the lowest mode of the waves that double the cell, at q = (1/2, 1/2, 1/2), is 35 cm⁻¹, with 60% of its kinetic energy on Zr and 25% on O (14% on O2 and 11% on O1). Under 40 cm⁻¹ the fit can be off by tens of cm⁻¹, and can hide a weak instability. A mode can be low because its atoms are heavy, so these shares needn't show which atom is held most loosely.", "At 600 K its phonons are strongly damped. Heat then also shifts their frequencies, which is left out, and can change the value by a third or more.", "A separate calculation of its harmonic spectrum, by frozen waves, found no imaginary mode at its own wavevectors."]}, "run_times": {"this_property": ["Drawing of randomly displaced supercells: 2 s on 4 vCPUs (AMD EPYC).", "r²SCAN single point, 22 runs: from 11 s (42 atoms, 4 k-points) to 25 s (56 atoms, 6 k-points) on 4 vCPUs (AMD EPYC), summing to 6.1 min.", "r²SCAN single point, 82 runs: from 7 s (70 atoms, 4 k-points) to 14 s (70 atoms, 2×2×2 k-mesh) on 16 vCPUs, summing to 13 min.", "r²SCAN DFPT permittivity and Born charges with their ground state (14 atoms, 45 k-points, further k-points of its own for the field's response): 13 s on 16 vCPUs (AMD EPYC).", "phono3py and FourPhonon, phonon Boltzmann transport with three-phonon scattering and randomly sampled four-phonon processes, after a fit of force constants to given forces (14 atoms, 686 three-phonon q-points): 7.6 min on 16 vCPUs (AMD EPYC).", "Together these used 5.9 vCPU-hours."]}}